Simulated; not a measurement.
{"formula": "Tl2Ag2ZrS4", "space_group": "C2/m", "property": "refractive index and optical absorption", "method": {"name": "r²SCAN by independent particles, moved to HSE06's gap, without excitons, local fields, phonons or spin–orbit coupling", "program": "dft", "known_error": "In our tests on 54 crystals with direct gaps over 1.2 eV, it missed the refractive index measured below the gap by 3% on average, while Abbe numbers were about a quarter too high, and absorption near the edge was often only half the measured."}, "notes": ["If p, d or f levels of Tl form a band edge, spin–orbit coupling mixes them, which can brighten a weak or forbidden transition, though not one that parity forbids, and can shrink the spread between polarisations.", "The onsets share the error of HSE06's gap. In our tests on nine compounds of Cu with an early transition metal, HSE06 was usually too wide, by 0.3 eV on average, and in two such oxides of Ag it was within 0.25.", "The remaining notes are on the crystal's structure and ground state.", "r²SCAN puts Cu's and Ag's filled d levels too high, so such a compound's gap is typically 0.6 to 1.1 eV too narrow, and can close."], "caution": "Some of these results are doubtful; see the notes after them.", "structure": {"cell": {"a": 14.958, "b": 3.902, "c": 7.695, "beta": 111.76}, "sites": [["Tl", "4i", 0.142, 0, 0.5672], ["Ag", "4i", 0.3228, 0, 0.0403], ["Zr", "2a", 0, 0, 0], ["S", "4i", 0.1869, 0, 0.1914], ["S", "4i", 0.4981, 0, 0.2277]], "relaxed_in": "r²SCAN", "starting_structure": "a calculated one from the Alexandria database"}, "values": {"refractive_index_at_long_wavelengths": 2.98, "electronic_permittivity": 8.87, "refractive_index_at_589_nm": 3.47, "refractive_index_at_589_nm_by_polarisation": {"along b": 3.29, "nearly perpendicular to the ab plane": 3.36, "at 9° from a": 3.74}, "birefringence_at_long_wavelengths": 0.187, "birefringence_at_589_nm": 0.452, "abbe_number": null, "onset_of_direct_absorption_at_1_per_μm_eV": 1.6, "onset_above_band_gap_eV": 0.16, "onset_of_direct_absorption_at_10_per_μm_eV": 2.53, "direct_absorption_at_589_nm_per_μm": 2.1, "efficiency_of_an_ideal_solar_cell_0.5_μm_thick_by_direct_absorption_percent": 25.3}, "ground_state": {"method": "r²SCAN", "program": "dft", "energy_above_hull_meV_per_atom": 38, "magnetic_order": "none"}, "notes_on_the_results": {"notes": ["Every transition is moved up by 0.49 eV, which makes the least direct gap 1.52 eV, as in HSE06. The band gap in HSE06 is 1.44 eV, and without phonons nothing is absorbed between the two.", "The transition across r²SCAN's least direct gap, at Γ, is weak: its Kane energy 2|p|²/m is 0.23 eV, as a mean over polarisations. The first transition at that point whose mean Kane energy is 1 eV or more lies 1.44 eV higher.", "Some polarisation reaches 1 per μm at 1.54 eV, and at 2.23 eV all of them do, a spread of 0.69 eV. The first polarisation lies along b and the last at 35° from c, 90° apart.", "Up to 9 eV, the mean ε₂, smoothed by 0.1 eV, has peaks of 12 at 3.1 eV and 9.0 at 4.7 eV.", "Light of 589 nm lies above the direct gap, so the index there is the real part of a complex one, which we haven't tested and which can change fast with the wavelength. The mean index rises by 0.8646 from 656 to 486 nm, for an Abbe number of 2.9, which doesn't count, since the crystal absorbs at or near those wavelengths.", "Sunlight (AM1.5G) offers 31.1 mA/cm² above the band gap of 1.44 eV, of which a film 500 nm thick on a mirror, with no reflection at its front, absorbs 24.2 by direct transitions. With only the radiative loss of a perfect absorber with that gap, a film's efficiency would be 25.3%."]}, "run_times": {"this_property": ["HSE06 single point with band energies (9 atoms, 80 k-points, bands at 5 k-points): 38 s on 16 vCPUs (Intel Xeon).", "r²SCAN single point with independent-particle optics (9 atoms, 80 k-points, 95 bands, k·p interpolation between the k-points): 76 s on 4 vCPUs (Intel Xeon).", "r²SCAN single point with independent-particle optics (9 atoms, 80 k-points, 1 k-point for the optics, 19 empty bands): 21 s on 4 vCPUs (Intel Xeon).", "Together these used 17 vCPU-minutes."]}}